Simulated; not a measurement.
{"formula": "RuRhPt2", "space_group": "I-4m2", "property": "plasma frequency and Fermi velocity", "method": {"name": "r²SCAN", "program": "The DFT code and BoltzTraP2 26.3.1", "known_error": "In our tests on 28 metals, its plasma frequencies missed the measured ones by 13% in the median and were mostly too high, most of all in the magnets Fe and FeSn, at 1.7 and 2.6 times the measured."}, "notes": ["BoltzTraP2 interpolated the bands from 2041 irreducible k-points. The sums over the Fermi surface are at 300 K, without spin–orbit coupling. The plasma frequency is Drude's, unscreened. All electrons are taken to have one mean free path λ, which isn't calculated. Correlations that make electrons heavier are left out."], "values": {"plasma_frequency_eV": 6.85, "rms_fermi_velocity_1e5_m_per_s": 4.99, "resistivity_times_mean_free_path_1e-16_ohm_m2": 5.68, "lowest_plasma_frequency_eV": 5.25, "highest_plasma_frequency_eV": 7.53, "resistivity_times_mean_free_path_along_best_axis_1e-16_ohm_m2": 4.91, "resistivity_times_mean_free_path_along_worst_axis_1e-16_ohm_m2": 8.27}, "structure": {"cell": {"a": 3.851, "c": 7.771}, "sites": [["Ru", "2a", 0, 0, 0], ["Rh", "2c", 0, 0.5, 0.25], ["Pt", "2b", 0, 0, 0.5], ["Pt", "2d", 0, 0.5, 0.75]], "relaxed_in": "r²SCAN", "starting_structure": "a calculated one from the Alexandria database"}, "ground_state": {"method": "r²SCAN", "program": "dft", "energy_above_hull_meV_per_atom": 26, "magnetic_order": "none"}, "notes_on_the_results": {"notes": ["The plasma frequency is 7.53 eV in the ab plane and 5.25 along c, with a root mean square of 6.85. On their own k-mesh, these sums have 1.04 states per eV and atom at the Fermi level.", "The resistivity times λ is 4.91 × 10⁻¹⁶ Ω m² in the ab plane and 8.27 along c, with a harmonic mean of 5.68."]}, "run_times": {"this_property": ["r²SCAN single point with band energies, 6 runs (4 atoms, 800 k-points): from 10 s (bands at 114 k-points) to 48 s (bands at 320 k-points) on 4 vCPUs (Intel Xeon), summing to 2.7 min.", "r²SCAN single point with band energies, 2 runs (4 atoms, 800 k-points): 14 s (bands at 1,020 k-points) and 22 s (bands at 1,021 k-points) on 16 vCPUs (Intel Xeon).", "BoltzTraP2, band interpolation and Boltzmann transport, 4 runs (4 atoms, 7 bands): from 8 s (114 irreducible k-points) to 55 s (2,041 irreducible k-points) on 4 vCPUs (Intel Xeon), summing to 93 s.", "Together these used 27 vCPU-minutes."]}}